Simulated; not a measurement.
{"formula": "LiTa3O8", "space_group": "C2/c", "property": "point defect", "of": {"defect": "Ta on Li's site"}, "method": {"name": "DD-RSH-CAM supercell at one k-point, with the atoms relaxed from where r²SCAN left them after a search in PBEsol, and corrected for its size, with r²SCAN's changes of energy in a larger supercell of 192 atoms", "program": "VASP 6.6.1, with our DFT code for the band gap and the permittivities, and pydefect 0.10.1 for the correction", "known_error": "This sort of defect wasn't checked systematically, but donors' levels deeper than 0.1 eV were 0.4 eV from measured ones on average, and anion vacancies' 0.2 eV; those tests had no larger supercell and no relaxation in the hybrid."}, "notes": ["Charges from +4 to +2 were calculated, in a supercell of 96 atoms whose images lie 10.1 Å apart. There, at one mean-value k-point, away from Γ, VASP relaxed 16 defect structures with PBEsol, and then, with r²SCAN, the best at each charge that the defect held. A relaxation stops, often at its first step in the second functional, once it is predicted to gain under 4 meV more in the first or 8 meV in the second, and that gain is counted. One that runs out of steps may have up to 50 meV left. The size correction (after Kumagai and Oba) uses a static permittivity of 24 to 30 by axis.", "VASP then relaxed the perfect cell and three of the defect's structures in DD-RSH-CAM, on the same lattice. The perfect cell's atoms moved by up to 0.05 Å, which gained 0.62 eV, and the defect's structures were given the same moves beforehand. The valence-band top is the perfect cell's highest level, moved by r²SCAN's step from its k-point to the true top. The gap of 6.21 eV is DD-RSH-CAM's by our DFT code on r²SCAN's structure, plus the 0.13 eV by which relaxing widened it at the cell's k-point. These values leave out spin–orbit coupling, which narrows the ground state's gap by 0.03 eV. DD-RSH-CAM's share of exact exchange falls from 100% at short range to 21% at long range, which is the inverse of the crystal's electronic permittivity, and is half way between at 0.3 Å. Where a band edge is made of d levels whose shell isn't full, DD-RSH-CAM's gap can be far too wide: by 1 to 3 eV in the monoxides from MnO to NiO (Liu et al., 2020, J. Phys.: Condens. Matter 32, 015502). In our tests it is 0.7 eV too wide in TiO₂, whose shell is empty, and in LiCoO₂, whose cobalt has no moment, it is 6.5 eV where HSE06 gives 4.2.", "Where Ta has a partly filled d or f shell, its levels are less sure, since its starting structures and spins come from semilocal functionals, and a hybrid too can misplace such a shell.", "Only the nearest neighbours are listed, so longer bonds may be left out.", "The remaining notes are on the crystal's structure and ground state.", "In a wide-gap oxide of Ti, V, Nb, Ta, Mo or W, the gap in r²SCAN is typically 0 to 15% below the measured edge of absorption, by our tests."], "caution": "Some of these results are doubtful; see the notes after them.", "structure": {"cell": {"a": 9.429, "b": 11.565, "c": 5.045, "beta": 90.95}, "sites": [["Li", "4e", 0, 0.1571, 0.25], ["Ta", "4e", 0, 0.6692, 0.25], ["Ta", "8f", 0.2406, 0.0868, 0.7463], ["O", "8f", 0.1167, 0.197, 0.6048], ["O", "8f", 0.1166, 0.3219, 0.0754], ["O", "8f", 0.1325, 0.4365, 0.5817], ["O", "8f", 0.1461, 0.0491, 0.0639]], "relaxed_in": "r²SCAN", "starting_structure": "a calculated one from the Materials Project"}, "values": {"host_band_gap_eV": 6.21, "stable_charges": null, "transition_levels": [{"charges": "+4/+3", "above_valence_band_eV": 4.54, "below_conduction_band_eV": 1.67}, {"charges": "+3/+2", "above_valence_band_eV": 4.98, "below_conduction_band_eV": 1.23}, {"charges": "+2/+1", "above_valence_band_eV": null, "below_conduction_band_eV": null}, {"charges": "+1/0", "above_valence_band_eV": null, "below_conduction_band_eV": null}], "capture_of_a_carrier": {"charge_before": 3, "captures": "hole", "zero_phonon_line_eV": 4.54, "relaxation_energy_eV": 1.06, "mean_phonon_energy_meV": 85, "huang_rhys_factor": 12.4, "classical_barrier_to_nonradiative_capture_eV": 2.86, "emission_peak_if_radiative_eV": 3.48, "emission_width_at_300_K_eV": 0.73}}, "ground_state": {"method": "r²SCAN", "program": "our DFT code", "energy_above_hull_meV_per_atom": 0, "magnetic_order": "none"}, "notes_on_the_results": {"notes": ["With r²SCAN, VASP also relaxed the states that are stable or nearly so in a larger supercell, of 192 atoms whose images lie 13.7 Å apart, and corrected them likewise. That changed their energies by +0.27 eV at +4, +0.21 eV at +3 and +0.07 eV at +2. DD-RSH-CAM wasn't run in that cell, and its energies at those charges are given the same changes. A still larger cell might move a level by up to as much again, either way.", "As the Fermi level rises through the gap, the defect's charge seems to go from +4 to +3, then +2, then +1, then 0. (+4/+3) lies 4.54 eV above the valence-band top and 1.67 eV below the conduction-band bottom. (+3/+2) lies 4.98 eV above the valence-band top and 1.23 eV below the conduction-band bottom. (+2/+1) isn't settled: at a charge of +1, its electron might trap itself in so polar a crystal, and no distortion that would trap it was calculated. (+1/0) isn't settled: at a charge of +1, its electron might trap itself in so polar a crystal, and no distortion that would trap it was calculated. It isn't known whether the defect can turn negative.", "Counting from the valence-band top, the study from r²SCAN's energies, in HSE06's gap of 4.9 eV, has (+4/+3) at 4.00 eV; (+3/+2) at 4.05 eV; (+2/+1) not settled; (+1/0) not settled. That puts (+4/+3) 0.94 eV and (+3/+2) 0.89 eV below HSE06's conduction-band bottom. Not all of that study's levels are settled.", "At a charge of +4, it has 6 O at 1.94 to 2.08 Å, where Li had 6 O at 2.12 to 2.43 Å. At a charge of +3, with one unpaired electron and 82% of the atoms' spin on one Ta, it has 6 O at 1.98 to 2.11 Å, where Li had 6 O at 2.12 to 2.43 Å. At a charge of +2, it has 6 O at 1.98 to 2.24 Å, where Li had 6 O at 2.12 to 2.43 Å, and lies 0.4 Å off the site.", "The defect's own relaxation in DD-RSH-CAM gained 0.26 eV at +4, 0.16 eV at +3 and 0.18 eV at +2.", "At a charge of +3 the defect can capture a hole from the valence-band top, which frees 4.54 eV. The atoms then move, by 1.7 amu^½ Å in mass-weighted distance, and give 1.06 eV to phonons, so the emission peaks at 3.48 eV. Of that relaxation, 0.34 eV is the correction for the cell's size, mostly for the ions' polarisation beyond it. The motion and its forces are only those within the cell. By the forces that set off that motion, the phonons' mean energy is 85 meV, and so the Huang–Rhys factor is 12. That makes the band 0.71 eV wide at half its height in the cold, and 0.73 eV at 300 K. The two states' parabolas cross 2.9 eV up, which is the classical barrier to capture without light. Any error in DD-RSH-CAM's gap passes into these energies. Stiff modes rule the phonons' mean energy, so the Huang–Rhys factor is a lower bound. This hybrid's light wasn't checked against measurement."]}, "run_times": {"this_property": ["Our DFT code, r²SCAN DFPT permittivity and Born charges with their ground state (24 atoms, 36 k-points, further k-points of its own for the field's response): 13 s on 16 vCPUs (AMD EPYC).", "Our DFT code, RPA@r²SCAN dielectric matrix at one q-point with its ground state (24 atoms, 2 k-points, 1,147 empty bands, 150 eV screening cutoff): 29 s on 16 vCPUs (AMD EPYC).", "Our DFT code, DD-RSH-CAM single point (24 atoms, 24 k-points): 81 s on 16 vCPUs (AMD EPYC).", "Our DFT code, DD-RSH-CAM's screened stand-in single point with band energies (24 atoms, 24 k-points, bands at 6 k-points): 2.4 min on 16 vCPUs (AMD EPYC).", "Our DFT code, r²SCAN single point (24 atoms, 36 k-points): 7 s on 4 vCPUs (AMD EPYC 9R45).", "Our DFT code, HSE06 single point with band energies (24 atoms, 24 k-points, bands at 6 k-points): 64 s on 16 vCPUs (AMD EPYC).", "Our DFT code, r²SCAN single point with band energies (24 atoms, 90 k-points, bands at 4 k-points): 7 s on 16 vCPUs (AMD EPYC).", "Our DFT code, r²SCAN DFPT Γ-point phonons, permittivity and Born charges with their ground state (24 atoms, 36 k-points, further k-points of its own for the field's response): 52 s on 16 vCPUs (AMD EPYC).", "pydefect, finite-size charge corrections, 28 runs: 2 to 3 s each on 4 vCPUs, summing to 59 s.", "Its runs, timed or not, include those on the perfect crystal, and the semilocal search for the defect's structures."]}}